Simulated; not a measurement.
{"material": "amorphous SiO₂/largely crystalline HfO₂ with an oxide layer of 75% Mo and 25% Sc", "family": "dipole layers between amorphous silica and largely crystalline hafnia", "design": {"dopant": "Sc", "codopant": "Mo", "share": 75}, "added_cations_1e14_per_cm2": {"Mo": 5.44, "Sc": 1.81}, "method": "Learned potentials made this structure. NEP89 quenched the two films, and PET-MAD relaxed them, and then, with every mass set to 25 u, melted the middle of the stack at 5000 K, held it at 3200 K for 4.5 ps, cooled it to 1400 K in 9 ps and then to 100 K, and relaxed it. r²SCAN at 500 eV (PAW, Γ point, dipole correction) then relaxed it for up to 12 steps, towards 0.12 eV/Å. Atoms tagged 0 stayed where the potentials put them, and those tagged 2 moved as one body. The undoped stacks' and crystalline oxides' values were calculated beforehand in the DFT code, with the same PAW files. A threshold shift is the vacuum step of a blank, which is the same stack with a layer of HfO₂, less this stack's.", "check_against_measurements": "This method missed its check: for six elements, differences between mean shifts were 0.32 V off, where 0.25 was allowed and predicting no change gives 0.44. That supports a large change's direction, and not its size. The other quantities are unchecked. No measured shift was compared for Mo. Measured with Sc alone, in other stacks: −0.05 V for a whole film of its oxide, with fixed charge taken out (Adachi et al., ECS Transactions 11(4), 157, 2007).", "limits": "There is no silicon channel, gate metal or fixed charge, and the layer was put at the interface by hand. The potentials have no explicit long-range electrostatics. PET-MAD's energies favour large dipoles more than r²SCAN's do, so it probably exaggerates differences between layers. The slab's free faces can set its gap. The melt's height is fixed by an assumed volume for each oxide, which the added thickness mostly repeats.", "note": "This is one small glass. Its step scatters from glass to glass by 0.6 to 1.2 V, depending on the layer, so only the mean of many is a prediction. A state's shares are as the DFT code divides it among the atoms, and another division would give other shares.", "zero_of_the_shifts": "The blank only adds HfO₂ to HfO₂, which should shift nothing, yet its vacuum step lies 0.26 ± 0.05 V from that of the stack with no layer, for an unknown cause. So the zero of these shifts is unsure by about that much, and those from the blank were mostly more negative than the measured ones. This layer's mean shift is negative from the blank and positive from the stack with no layer, so the calculation doesn't show which way it moves a threshold.", "threshold_shift_of_all_cells_V": {"mean": -0.142, "standard_error": 0.07, "cells": 127, "mean_from_the_stack_with_no_layer": 0.121}, "left_out_of_the_mean_because": "the gap was under 0.2 eV", "r2SCAN": {"vacuum_step_hafnia_less_silica_eV": 0.144, "slab_gap_eV": 0.077, "highest_filled_state_shares": {"Si": 0.0, "O": 0.94, "Hf": 0.06, "Mo": 0.0, "Sc": 0.0}, "lowest_empty_state_shares": {"Si": 0.02, "O": 0.38, "Hf": 0.0, "Mo": 0.61, "Sc": 0.0}, "threshold_shift_V": -2.546, "largest_force_left_eV_per_angstrom": 0.082, "dopants": {"Mo": {"effective_coordination_number": 3.99, "oxygen_bond_angstrom": 1.777, "share_of_its_oxygens_on_Si": 0.22, "share_of_its_oxygens_on_Hf": 0.26}, "Sc": {"effective_coordination_number": 4.62, "oxygen_bond_angstrom": 2.06, "share_of_its_oxygens_on_Si": 0.1, "share_of_its_oxygens_on_Hf": 0.3}}, "Si_O_Si_bridges": 44, "oxygens_on_one_Si": 8, "O_O_bonds": 0}, "structure_from_the_learned_potentials": {"cell_angstrom": [10.5, 10.5, 30.0], "elements": "Si O O O O O Si Si Si O O Si O O O O Si O Si O O Si Si O O O Si O O Si O O Si Si O Si O Si O O Si Si Si O O O O O Si O O O O O O O O O Si O O O Si O Si O Si O O O Si O Hf Hf Hf O O O O O O O O O O O O Hf Hf Hf O O Hf Hf Hf O Hf Hf O Hf Hf O O O O O Hf O O O Hf Hf O Hf O O O Hf O Hf O O O O O O O O Hf O O O O O O Hf Hf Hf O Hf O O O O O O O Mo O Mo Mo O Mo O Mo Sc O O Sc O O O O Mo O O O O O O O O O", "tags": "11100010111010010101100000010100011110001100100101010010101101101001010122221122211221111112112221212121112211112111221221111222221221212221112211111111111111111111111111111", "positions_angstrom": [[7.789, 5.277, 10.689], [9.053, 5.202, 9.682], [5.214, 10.214, 10.242], [1.648, 9.165, 5.466], [3.771, 7.743, 5.088], [7.476, 1.032, 5.729], [3.558, 2.754, 11.952], [8.667, 5.42, 8.142], [4.699, 10.273, 16.726], [8.566, 1.706, 12.659], [6.657, 4.264, 10.138], [5.131, 8.196, 5.875], [9.383, 8.563, 11.157], [7.151, 5.95, 8.022], [3.136, 3.356, 7.032], [4.241, 0.526, 15.357], [9.757, 3.975, 6.12], [2.345, 7.489, 17.876], [4.71, 3.02, 7.004], [7.268, 3.378, 16.93], [1.81, 4.166, 9.337], [0.182, 9.459, 6.082], [2.316, 7.725, 5.784], [6.136, 0.165, 7.751], [9.752, 8.157, 5.745], [8.655, 4.036, 7.309], [6.038, 0.501, 6.192], [4.975, 2.709, 11.212], [9.465, 2.635, 5.315], [1.646, 3.54, 10.829], [4.958, 1.707, 6.066], [1.26, 6.576, 5.365], [10.224, 6.617, 5.93], [5.299, 9.63, 11.762], [5.688, 4.698, 14.987], [5.95, 2.828, 9.923], [5.978, 0.428, 17.444], [5.891, 5.716, 7.034], [1.317, 1.88, 8.333], [0.708, 3.971, 6.837], [6.498, 0.076, 9.301], [2.821, 7.926, 11.181], [0.189, 0.71, 8.492], [9.818, 6.382, 7.501], [3.997, 8.727, 11.975], [0.458, 9.828, 7.658], [9.933, 0.17, 5.366], [6.968, 1.557, 9.845], [9.016, 1.282, 6.083], [2.734, 4.201, 11.926], [6.062, 6.858, 5.86], [10.409, 0.3, 10.024], [9.345, 1.273, 7.703], [4.539, 5.926, 7.925], [1.56, 8.874, 10.738], [2.402, 7.455, 7.395], [7.378, 6.839, 10.727], [9.585, 5.311, 5.192], [0.161, 9.573, 11.061], [3.516, 7.457, 9.778], [4.741, 8.423, 7.446], [5.28, 0.255, 12.893], [7.796, 8.404, 10.835], [5.104, 2.772, 8.548], [4.837, 1.221, 14.069], [5.697, 9.625, 5.369], [1.774, 3.389, 7.902], [0.125, 3.517, 11.365], [5.662, 4.224, 6.434], [6.843, 7.135, 14.513], [3.788, 7.325, 8.202], [7.563, 9.356, 9.523], [4.422, 4.549, 24.472], [7.922, 9.802, 24.49], [6.172, 1.885, 23.375], [7.922, 0.77, 23.098], [6.154, 9.854, 20.48], [7.857, 7.593, 19.227], [6.174, 8.507, 24.859], [4.423, 3.296, 22.887], [7.926, 8.551, 22.905], [2.982, 4.571, 20.606], [2.442, 2.199, 17.17], [6.17, 5.696, 24.905], [6.169, 0.451, 24.911], [4.548, 1.897, 19.227], [9.451, 10.2, 21.261], [2.787, 6.24, 19.485], [2.612, 0.786, 19.099], [6.433, 6.248, 19.356], [6.268, 7.324, 21.246], [4.422, 0.769, 23.09], [9.648, 6.49, 19.495], [0.889, 3.8, 20.807], [4.422, 9.803, 24.487], [0.922, 0.77, 23.091], [0.922, 4.551, 24.477], [7.984, 3.681, 20.821], [4.425, 8.549, 22.904], [6.416, 0.951, 19.32], [7.921, 4.549, 24.476], [0.319, 4.09, 16.79], [2.672, 0.453, 24.908], [8.242, 4.999, 19.046], [6.456, 6.354, 17.215], [0.766, 10.474, 18.878], [2.674, 7.139, 23.384], [9.669, 3.257, 24.85], [9.682, 2.334, 21.334], [8.516, 3.892, 14.521], [4.42, 3.158, 20.788], [4.49, 8.552, 20.825], [9.675, 8.51, 24.861], [8.054, 8.889, 20.822], [10.232, 7.874, 18.052], [3.327, 10.014, 20.351], [7.923, 6.025, 23.092], [9.672, 1.888, 23.379], [3.039, 4.844, 17.822], [9.674, 7.14, 23.385], [2.674, 5.698, 24.905], [0.398, 2.759, 19.192], [5.192, 8.783, 16.187], [9.508, 7.443, 21.201], [2.866, 7.301, 21.183], [2.674, 3.258, 24.843], [0.918, 3.297, 22.893], [9.673, 0.452, 24.912], [2.672, 1.886, 23.374], [7.922, 3.297, 22.89], [6.213, 1.988, 14.529], [9.672, 5.698, 24.905], [0.924, 6.022, 23.091], [3.426, 10.158, 17.658], [0.923, 8.548, 22.903], [9.66, 9.719, 17.357], [0.922, 9.804, 24.486], [6.173, 7.14, 23.383], [6.171, 3.255, 24.844], [9.771, 0.959, 19.815], [6.244, 2.106, 21.233], [6.768, 8.956, 11.959], [4.424, 6.022, 23.086], [2.672, 8.51, 24.857], [8.266, 4.731, 12.128], [0.206, 5.265, 13.411], [2.383, 2.058, 11.02], [9.81, 0.953, 13.583], [2.561, 2.116, 21.068], [1.575, 7.824, 16.328], [9.729, 3.956, 13.004], [0.664, 6.519, 15.585], [6.675, 7.717, 16.087], [0.782, 9.42, 16.073], [2.08, 3.844, 16.719], [2.124, 6.057, 13.982], [6.024, 4.545, 20.415], [0.914, 5.53, 19.476], [9.296, 3.116, 17.769], [9.144, 0.22, 14.973], [9.641, 4.812, 21.101], [0.236, 2.488, 13.943], [8.044, 2.272, 19.338], [6.883, 3.538, 15.243], [2.586, 4.34, 15.072], [8.105, 8.702, 16.424], [4.638, 7.174, 19.226], [8.32, 10.165, 18.999], [2.285, 6.833, 12.204], [3.743, 2.247, 13.461], [2.868, 7.631, 15.095], [0.264, 10.234, 12.569], [9.538, 1.269, 17.399]]}, "structure_after_r2SCAN": {"cell_angstrom": [10.5, 10.5, 30.0], "elements": "Si O O O O O Si Si Si O O Si O O O O Si O Si O O Si Si O O O Si O O Si O O Si Si O Si O Si O O Si Si Si O O O O O Si O O O O O O O O O Si O O O Si O Si O Si O O O Si O Hf Hf Hf O O O O O O O O O O O O Hf Hf Hf O O Hf Hf Hf O Hf Hf O Hf Hf O O O O O Hf O O O Hf Hf O Hf O O O Hf O Hf O O O O O O O O Hf O O O O O O Hf Hf Hf O Hf O O O O O O O Mo O Mo Mo O Mo O Mo Sc O O Sc O O O O Mo O O O O O O O O O", "tags": "11100010111010010101100000010100011110001100100101010010101101101001010122221122211221111112112221212121112211112111221221111222221221212221112211111111111111111111111111111", "positions_angstrom": [[7.809, 5.345, 10.702], [9.052, 5.209, 9.679], [5.303, 10.321, 10.291], [1.648, 9.165, 5.466], [3.771, 7.743, 5.088], [7.476, 1.032, 5.729], [3.658, 2.862, 11.916], [8.667, 5.42, 8.142], [4.725, 10.7, 16.901], [8.737, 2.016, 12.396], [6.683, 4.287, 10.216], [5.131, 8.196, 5.875], [9.436, 8.591, 11.157], [7.151, 5.95, 8.022], [3.136, 3.356, 7.032], [4.36, 0.86, 15.453], [9.757, 3.975, 6.12], [2.396, 8.035, 18.045], [4.71, 3.02, 7.004], [7.33, 3.675, 16.954], [1.838, 4.237, 9.279], [0.182, 9.459, 6.082], [2.316, 7.725, 5.784], [6.136, 0.165, 7.751], [9.752, 8.157, 5.745], [8.655, 4.036, 7.309], [6.038, 0.501, 6.192], [5.043, 2.598, 11.165], [9.465, 2.635, 5.315], [1.807, 3.773, 10.827], [4.958, 1.707, 6.066], [1.26, 6.576, 5.365], [10.224, 6.617, 5.93], [5.372, 9.734, 11.815], [5.908, 4.976, 14.968], [6.008, 2.844, 9.898], [5.995, 0.867, 17.623], [5.891, 5.716, 7.034], [1.317, 1.88, 8.333], [0.708, 3.971, 6.837], [6.554, 0.122, 9.293], [2.874, 7.994, 11.222], [0.189, 0.71, 8.492], [9.818, 6.382, 7.501], [4.086, 8.797, 11.957], [0.458, 9.828, 7.658], [9.933, 0.17, 5.366], [7.067, 1.616, 9.756], [9.016, 1.282, 6.083], [3.062, 4.392, 11.705], [6.062, 6.858, 5.86], [10.419, 0.323, 10.025], [9.345, 1.273, 7.703], [4.539, 5.926, 7.925], [1.617, 8.973, 10.799], [2.402, 7.455, 7.395], [7.396, 6.906, 10.698], [9.585, 5.311, 5.192], [0.194, 9.63, 11.098], [3.5, 7.483, 9.783], [4.741, 8.423, 7.446], [5.327, 0.323, 12.993], [7.844, 8.466, 10.836], [5.104, 2.772, 8.548], [4.937, 1.413, 14.095], [5.697, 9.625, 5.369], [1.774, 3.389, 7.902], [0.332, 3.986, 11.464], [5.662, 4.224, 6.434], [6.806, 7.581, 14.69], [3.788, 7.325, 8.202], [7.613, 9.398, 9.508], [4.477, 5.05, 24.636], [7.977, 10.302, 24.655], [6.226, 2.385, 23.54], [7.977, 1.27, 23.262], [6.199, 10.329, 20.642], [7.933, 8.054, 19.365], [6.228, 9.008, 25.024], [4.478, 3.797, 23.052], [7.98, 9.052, 23.069], [3.053, 5.05, 20.706], [2.546, 2.711, 17.284], [6.224, 6.197, 25.069], [6.223, 0.951, 25.076], [4.594, 2.382, 19.391], [9.489, 10.653, 21.478], [2.833, 6.74, 19.639], [2.646, 1.28, 19.27], [6.48, 6.724, 19.529], [6.333, 7.812, 21.39], [4.477, 1.269, 23.254], [9.684, 6.896, 19.68], [0.961, 4.26, 20.95], [4.476, 10.304, 24.651], [0.976, 1.271, 23.255], [0.976, 5.051, 24.642], [8.033, 4.136, 20.975], [4.479, 9.049, 23.068], [6.446, 1.424, 19.5], [7.975, 5.05, 24.64], [0.364, 4.498, 16.897], [2.727, 0.954, 25.072], [8.264, 5.441, 19.209], [6.518, 6.765, 17.378], [0.784, 10.934, 19.062], [2.728, 7.64, 23.549], [9.723, 3.758, 25.015], [9.741, 2.826, 21.493], [8.669, 4.089, 14.536], [4.478, 3.645, 20.956], [4.539, 9.03, 20.993], [9.73, 9.01, 25.025], [8.095, 9.336, 21.002], [10.324, 8.26, 18.116], [3.396, 10.498, 20.475], [7.977, 6.525, 23.256], [9.726, 2.388, 23.544], [3.048, 5.371, 17.912], [9.728, 7.641, 23.55], [2.728, 6.198, 25.07], [0.462, 3.185, 19.333], [5.187, 9.163, 16.478], [9.558, 7.906, 21.346], [2.913, 7.79, 21.327], [2.728, 3.758, 25.007], [0.972, 3.798, 23.058], [9.728, 0.953, 25.076], [2.727, 2.387, 23.538], [7.976, 3.798, 23.055], [6.31, 2.24, 14.468], [9.726, 6.198, 25.07], [0.978, 6.523, 23.256], [3.407, 10.693, 17.775], [0.977, 9.048, 23.068], [9.646, 10.147, 17.601], [0.977, 10.305, 24.651], [6.227, 7.64, 23.548], [6.226, 3.756, 25.009], [9.819, 1.395, 20.054], [6.312, 2.588, 21.374], [6.848, 9.055, 11.968], [4.478, 6.523, 23.251], [2.727, 9.01, 25.022], [8.396, 4.942, 12.155], [0.231, 5.637, 13.57], [2.342, 2.225, 11.119], [9.849, 1.24, 13.442], [2.595, 2.609, 21.205], [1.474, 8.319, 16.574], [9.882, 4.278, 13.064], [0.682, 6.93, 15.785], [6.694, 8.151, 16.275], [0.674, 9.896, 16.217], [2.134, 4.33, 16.821], [2.117, 6.587, 14.258], [6.066, 5.02, 20.577], [0.975, 5.995, 19.622], [9.381, 3.492, 17.907], [8.971, 0.682, 14.762], [9.697, 5.282, 21.22], [0.331, 2.784, 13.854], [8.117, 2.714, 19.482], [7.01, 3.747, 15.26], [2.633, 4.824, 15.148], [8.109, 9.189, 16.578], [4.693, 7.652, 19.378], [8.373, 10.633, 19.205], [2.33, 6.97, 12.312], [3.838, 2.415, 13.44], [2.754, 8.196, 15.272], [0.225, 10.349, 12.58], [9.548, 1.674, 17.405]]}, "run_times": ["melt and quench of 2 cells with the learned potential PET-MAD, 64 runs (173 atoms): 3,276 to 6,754 s each on 4 vCPUs (AMD EPYC).", "r²SCAN relaxation, 128 runs (173 atoms): 110 to 1,056 s each on 16 vCPUs (AMD EPYC, Intel Xeon).", "HSE06 single point, 4 runs (173 atoms): 512 to 878 s each on 16 vCPUs (AMD EPYC, Intel Xeon)."]}